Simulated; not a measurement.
{"material": "RhSb on AlAs(110)", "family": "metallic compounds on III–V and II–VI semiconductors", "design": {"semiconductor": "AlAs", "face": "(110)", "contact": "RhSb"}, "name": "RhSb on AlAs(110)", "semiconductor": "AlAs", "semiconductor_face": "(110)", "contact": "RhSb", "contact_structure": "relaxed from COD 9009911", "contact_space_group": "Pnma", "spin": "none, so any magnetic order is left out", "terminating_element": null, "segregated_element": null, "method": "Periodic cells of alternating semiconductor and contact, each with two interfaces and its own orientation of the contact, which takes the strain. The learned potential PET-MAD chose each cell's endings and arrangement. Our DFT code then relaxed all but the semiconductor's middle in r²SCAN (PAW, 480 eV). A barrier joins r²SCAN's Fermi level to the bulk's HSE06 band edges through the electrostatic potential in that middle, with spin–orbit coupling in the valence edge. It and the interface energy are means of the cell's two interfaces. The interface energy is against the bulk semiconductor and the strained contact, whose strain energy is the learned potential's, at the chemical potentials given, which are in the middle of any range that is left free, and against the pure element for any added atoms. That with no reservoir has each cell at the potentials that favour it least, of those that the two crystals allow. A relaxation has settled once its forces are under 0.12 eV/Å and the next step promises under 0.03 eV, or once they are under 0.35 eV/Å and two steps have gained under 0.03 eV.", "check_against_measurements": {"summary": "This method failed its comparison with measurements on such contacts. Against 47 published barriers of cleanly laid contacts on III–V crystals, nearly all pure metals and two on an antimony-covered face, it was 0.30 eV off (root mean square), and 0.19 eV too low on average. The difference between two contacts on one crystal was 0.22 eV off, which is worse than the 0.17 eV of predicting none, though the difference between two semiconductors under one metal did beat that. These compounds, the ordered alloys and interface energies are unchecked. So these values are this method's, and aren't known to be a real contact's.", "properties": {}}, "notes": ["arsenic's chemical potential is against its layers as r²SCAN relaxed them, which lie much further apart than in grey arsenic", "every interface is clean and at 0 K; the search lets the outer 3 to 4 Å of each crystal mix, which for a reactive metal can take up most or all of the contact, as that may be only 11 Å thick", "the search is short and can miss the lowest arrangement, and the barriers have no image lowering or band bending", "the k-mesh is shifted to leave out the zone's centre, so states at a band's very edge aren't sampled; a negative barrier means that the Fermi level lies in the band, and its size is rough", "VASP supplied the band edges' small steps from the k-mesh to the true extrema, and the spin–orbit shift"], "electron_barrier_eV": 0.97, "hole_barrier_eV": 1.02, "hse06_band_gap_eV": 1.99, "interface_energy_J_per_m2": 0.55, "interface_energy_with_no_reservoir_J_per_m2": 1.09, "values_are": "means over the cells", "cells_without_a_result": 0, "barrier_standard_error_eV": 0.22, "barrier_standard_error_is": "from the difference between a cell's two interfaces", "chemical_potentials_against_the_elements_eV": {"Al": -0.63, "As": -0.63, "Rh": -0.52, "Sb": -0.52}, "cells": [{"contact_face": "(001)", "contact_strains_percent": [3.4, -5.4], "area_angstrom2": 45.6, "formula": "Al26As24Rh16Sb14", "electron_barrier_eV": 0.98, "hole_barrier_eV": 1.01, "interface_energy_J_per_m2": 0.44, "rough_electron_barriers_at_the_semiconductors_upper_and_lower_faces_from_the_field_in_its_middle_eV": [1.42, 0.55], "k_mesh": [4, 4, 1], "largest_force_eV_per_angstrom": 0.091, "relaxation_settled": true, "thickest_mixed_layer_angstrom": 0.0, "contact_atoms": 30, "contact_atoms_over_3.6_angstrom_from_the_semiconductors": 16, "structure_from_the_learned_potential": {"lattice_angstrom": [[4.014, 5.676, 0.0], [-4.014, 5.676, 0.0], [-0.008, 5.824, 36.879]], "species": ["Sb", "Sb", "Sb", "Sb", "Rh", "Rh", "Rh", "Rh", "Al", "Al", "Al", "Al", "As", "As", "Al", "Al", "As", "As", "Al", "As", "Al", "As", "Al", "As", "Al", "As", "Al", "As", "Al", "As", "Al", "As", "Al", "As", "Al", "As", "Al", "As", "Al", "As", "Al", "As", "Al", "As", "Al", "As", "As", "As", "Al", "Al", "Al", "Al", "As", "As", "As", "As", "Al", "Al", "Sb", "Sb", "Rh", "Rh", "Rh", "Rh", "Sb", "Sb", "Sb", "Sb", "Rh", "Rh", "Rh", "Rh", "Sb", "Sb", "Sb", "Sb", "Rh", "Rh", "Rh", "Rh"], "cartesian_positions_angstrom": [[0.001, 2.661, -14.439], [0.001, 8.338, -14.439], [2.009, 6.064, -13.237], [-2.004, 6.064, -13.237], [0.0, 10.079, -12.507], [0.0, 4.403, -12.507], [0.002, 1.563, -11.868], [0.002, 7.24, -11.868], [-2.005, 3.218, -11.684], [2.009, 3.218, -11.684], [0.008, 11.008, -10.261], [0.008, 5.332, -10.261], [2.011, 7.049, -9.981], [-2.003, 7.048, -9.981], [2.007, 8.523, -8.0], [-2.007, 8.523, -8.0], [0.001, 9.932, -8.052], [0.001, 4.255, -8.052], [0.0, 0.0, -6.021], [-2.007, 7.095, -6.021], [0.0, 5.676, -6.021], [2.007, 7.095, -6.021], [2.007, 2.838, -4.014], [0.0, 9.934, -4.014], [2.007, 8.514, -4.014], [0.0, 4.257, -4.014], [0.0, 0.0, -2.007], [-2.007, 7.095, -2.007], [0.0, 5.676, -2.007], [2.007, 7.095, -2.007], [-2.007, 8.514, 0.0], [0.0, 9.934, 0.0], [-2.007, 2.838, 0.0], [0.0, 4.257, 0.0], [0.0, 0.0, 2.007], [-2.007, 7.095, 2.007], [0.0, 5.676, 2.007], [2.007, 7.095, 2.007], [2.007, 2.838, 4.014], [0.0, 9.934, 4.014], [-2.007, 2.838, 4.014], [0.0, 4.257, 4.014], [0.0, 0.0, 6.021], [-2.007, 7.095, 6.021], [0.0, 5.676, 6.021], [2.007, 7.095, 6.021], [-0.002, 9.913, 7.993], [-0.002, 4.237, 7.993], [2.005, 8.49, 8.074], [-2.009, 8.49, 8.074], [-0.004, 11.389, 9.941], [-0.004, 5.713, 9.941], [2.004, 7.115, 10.138], [-2.01, 7.115, 10.139], [-0.005, 9.8, 11.789], [-0.005, 4.124, 11.789], [-2.012, 8.422, 12.351], [2.002, 8.422, 12.35], [-0.005, 5.692, 13.85], [-0.005, 11.369, 13.85], [-2.012, 7.266, 14.547], [2.002, 7.266, 14.547], [2.0, 4.474, 15.233], [-2.014, 4.475, 15.233], [-0.006, 2.86, 15.797], [-0.006, 8.536, 15.797], [-2.016, 6.197, 17.1], [1.997, 6.197, 17.1], [-0.01, 4.534, 17.868], [-0.01, 10.21, 17.868], [-0.01, 1.706, 18.398], [-0.01, 7.383, 18.398], [-2.016, 3.348, 19.157], [1.998, 3.348, 19.157], [-0.007, 5.659, 20.354], [-0.007, 11.336, 20.354], [-2.014, 7.298, 21.107], [2.0, 7.298, 21.107], [-2.014, 4.466, 21.695], [2.0, 4.466, 21.695]]}, "structure_relaxed_in_r2scan": {"lattice_angstrom": [[4.014, 5.676, 0.0], [-4.014, 5.676, 0.0], [-0.006, 5.816, 36.837]], "species": ["Sb", "Sb", "Sb", "Sb", "Rh", "Rh", "Rh", "Rh", "Al", "Al", "Al", "Al", "As", "As", "Al", "Al", "As", "As", "Al", "As", "Al", "As", "Al", "As", "Al", "As", "Al", "As", "Al", "As", "Al", "As", "Al", "As", "Al", "As", "Al", "As", "Al", "As", "Al", "As", "Al", "As", "Al", "As", "As", "As", "Al", "Al", "Al", "Al", "As", "As", "As", "As", "Al", "Al", "Sb", "Sb", "Rh", "Rh", "Rh", "Rh", "Sb", "Sb", "Sb", "Sb", "Rh", "Rh", "Rh", "Rh", "Sb", "Sb", "Sb", "Sb", "Rh", "Rh", "Rh", "Rh"], "cartesian_positions_angstrom": [[-0.001, 2.665, -14.445], [-0.001, 8.342, -14.445], [2.005, 6.087, -13.241], [-2.008, 6.087, -13.241], [-0.002, 10.083, -12.479], [-0.002, 4.407, -12.479], [-0.001, 1.572, -11.879], [-0.001, 7.249, -11.879], [-2.008, 3.244, -11.682], [2.006, 3.244, -11.682], [-0.002, 11.039, -10.234], [-0.002, 5.363, -10.234], [2.005, 7.024, -9.968], [-2.009, 7.024, -9.968], [2.006, 8.514, -8.006], [-2.008, 8.514, -8.006], [-0.001, 9.925, -8.033], [-0.001, 4.248, -8.033], [0.0, 0.0, -6.021], [-2.007, 7.095, -6.021], [0.0, 5.676, -6.021], [2.007, 7.095, -6.021], [2.007, 2.838, -4.014], [0.0, 9.934, -4.014], [2.007, 8.514, -4.014], [0.0, 4.257, -4.014], [0.0, 0.0, -2.007], [-2.007, 7.095, -2.007], [0.0, 5.676, -2.007], [2.007, 7.095, -2.007], [-2.007, 8.514, 0.0], [0.0, 9.934, 0.0], [-2.007, 2.838, 0.0], [0.0, 4.257, 0.0], [0.0, 0.0, 2.007], [-2.007, 7.095, 2.007], [0.0, 5.676, 2.007], [2.007, 7.095, 2.007], [2.007, 2.838, 4.014], [0.0, 9.934, 4.014], [-2.007, 2.838, 4.014], [0.0, 4.257, 4.014], [0.0, 0.0, 6.021], [-2.007, 7.095, 6.021], [0.0, 5.676, 6.021], [2.007, 7.095, 6.021], [-0.001, 9.914, 7.985], [-0.001, 4.238, 7.985], [2.006, 8.496, 8.07], [-2.008, 8.496, 8.07], [-0.002, 11.384, 9.934], [-0.002, 5.708, 9.934], [2.005, 7.112, 10.111], [-2.009, 7.112, 10.111], [-0.004, 9.79, 11.786], [-0.004, 4.114, 11.786], [-2.01, 8.399, 12.341], [2.003, 8.399, 12.341], [-0.004, 5.695, 13.841], [-0.004, 11.371, 13.841], [-2.011, 7.265, 14.552], [2.002, 7.265, 14.552], [2.002, 4.503, 15.274], [-2.011, 4.503, 15.274], [-0.005, 2.872, 15.79], [-0.005, 8.549, 15.79], [-2.013, 6.237, 17.113], [2.001, 6.237, 17.113], [-0.005, 4.537, 17.875], [-0.005, 10.214, 17.875], [-0.005, 1.694, 18.495], [-0.005, 7.37, 18.495], [-2.013, 3.369, 19.125], [2.001, 3.369, 19.125], [-0.007, 5.617, 20.356], [-0.007, 11.294, 20.356], [-2.014, 7.302, 21.064], [2.0, 7.302, 21.064], [-2.013, 4.463, 21.708], [2.0, 4.463, 21.708]]}}, {"contact_face": "(001)", "contact_strains_percent": [3.4, -5.4], "area_angstrom2": 68.4, "formula": "Al41As36Rh35Sb30", "electron_barrier_eV": 0.96, "hole_barrier_eV": 1.04, "interface_energy_J_per_m2": 0.67, "k_mesh": [4, 4, 1], "largest_force_eV_per_angstrom": 0.054, "relaxation_settled": true, "thickest_mixed_layer_angstrom": 0.0, "contact_atoms": 65, "contact_atoms_over_3.6_angstrom_from_the_semiconductors": 42, "structure_from_the_learned_potential": {"lattice_angstrom": [[4.014, 5.676, 0.0], [-8.028, 5.676, 0.0], [2.62, -1.782, 43.14]], "species": ["Sb", "Sb", "Sb", "Sb", "Sb", "Sb", "Rh", "Rh", "Rh", "Rh", "Rh", "Al", "Al", "Al", "Al", "Al", "As", "As", "Al", "As", "Al", "Al", "As", "Al", "As", "As", "Al", "As", "Al", "As", "Al", "As", "Al", "As", "Al", "As", "Al", "As", "Al", "As", "Al", "As", "Al", "As", "Al", "As", "Al", "As", "Al", "As", "Al", "As", "Al", "As", "Al", "As", "Al", "As", "Al", "As", "Al", "As", "Al", "As", "Al", "As", "Al", "As", "As", "As", "As", "Al", "Al", "Al", "Al", "Al", "Al", "As", "As", "As", "As", "As", "Al", "As", "Al", "Al", "Al", "Al", "Rh", "Rh", "Rh", "Rh", "Rh", "Rh", "Sb", "Sb", "Sb", "Sb", "Sb", "Sb", "Rh", "Rh", "Rh", "Rh", "Rh", "Rh", "Sb", "Sb", "Sb", "Sb", "Sb", "Sb", "Rh", "Rh", "Rh", "Rh", "Rh", "Rh", "Sb", "Sb", "Sb", "Sb", "Sb", "Sb", "Rh", "Rh", "Rh", "Rh", "Rh", "Rh", "Sb", "Sb", "Sb", "Sb", "Sb", "Sb", "Rh", "Rh", "Rh", "Rh", "Rh", "Rh"], "cartesian_positions_angstrom": [[0.264, 2.872, -14.595], [-2.426, 10.523, -14.52], [-1.058, 6.744, -14.389], [2.325, 5.855, -13.365], [-4.202, 7.557, -13.289], [-3.477, 4.021, -13.26], [0.048, 4.489, -12.618], [-3.863, 9.969, -12.373], [0.375, 7.282, -12.234], [-2.335, 6.073, -12.088], [-5.325, 5.467, -12.081], [-1.425, 2.831, -11.756], [1.963, 3.412, -11.632], [-1.853, 8.702, -11.546], [-0.108, 5.506, -10.338], [-4.007, 11.196, -10.269], [-6.134, 7.139, -10.083], [1.967, 7.018, -9.944], [-4.028, 5.738, -10.03], [-1.969, 7.041, -9.715], [-6.02, 8.517, -8.008], [-2.001, 2.85, -8.009], [0.009, 4.264, -8.116], [-2.027, 8.643, -7.897], [-4.041, 9.98, -8.069], [-4.001, 4.282, -8.047], [-4.014, 5.676, -6.021], [-2.007, 7.095, -6.021], [-8.028, 5.676, -6.021], [-6.021, 7.095, -6.021], [0.0, 5.676, -6.021], [-2.007, 1.419, -6.021], [-2.007, 8.514, -4.014], [-4.014, 4.257, -4.014], [-6.021, 8.514, -4.014], [-4.014, 9.934, -4.014], [-2.007, 2.838, -4.014], [0.0, 4.257, -4.014], [-4.014, 5.676, -2.007], [-2.007, 7.095, -2.007], [0.0, 0.0, -2.007], [-6.021, 7.095, -2.007], [0.0, 5.676, -2.007], [-2.007, 1.419, -2.007], [-2.007, 8.514, 0.0], [-4.014, 4.257, 0.0], [-6.021, 8.514, 0.0], [-4.014, 9.934, 0.0], [-2.007, 2.838, 0.0], [0.0, 4.257, 0.0], [-4.014, 5.676, 2.007], [-2.007, 7.095, 2.007], [-8.028, 5.676, 2.007], [-6.021, 7.095, 2.007], [0.0, 5.676, 2.007], [-2.007, 1.419, 2.007], [-2.007, 8.514, 4.014], [-4.014, 4.257, 4.014], [2.007, 2.838, 4.014], [-4.014, 9.934, 4.014], [-2.007, 2.838, 4.014], [0.0, 4.257, 4.014], [-4.014, 5.676, 6.021], [-2.007, 7.095, 6.021], [-8.028, 5.676, 6.021], [-6.021, 7.095, 6.021], [0.0, 5.676, 6.021], [-2.007, 1.419, 6.021], [-0.01, 4.172, 7.942], [-3.997, 9.954, 8.035], [-4.036, 4.253, 8.04], [-5.981, 8.516, 8.014], [-2.051, 2.837, 8.022], [-2.022, 8.485, 8.104], [-0.048, 5.661, 9.822], [-3.991, 11.465, 9.983], [-3.949, 5.668, 10.04], [1.957, 7.077, 10.018], [-5.945, 7.133, 10.046], [-1.98, 7.117, 10.186], [-3.575, 9.882, 11.839], [0.191, 4.487, 11.95], [-5.846, 8.629, 11.993], [-3.892, 4.324, 12.116], [1.02, 7.53, 12.265], [-2.176, 7.562, 12.799], [0.014, 0.313, 13.44], [-1.62, 3.934, 13.489], [-1.798, 9.948, 13.68], [-0.338, 6.137, 13.865], [0.703, 2.69, 13.949], [-4.401, 8.879, 14.051], [-3.24, 5.715, 14.098], [-1.837, 1.649, 14.436], [-5.496, 6.71, 14.982], [1.693, 4.826, 15.105], [-0.068, 8.571, 15.15], [-3.028, 9.684, 16.21], [-1.636, 5.926, 16.218], [-0.242, 2.182, 16.412], [2.926, 5.462, 17.317], [-2.439, 3.502, 17.23], [-3.803, 7.27, 17.022], [0.256, 4.505, 17.517], [-1.136, 8.272, 17.575], [-6.428, 6.296, 17.508], [0.996, 6.891, 18.491], [-4.292, 4.994, 18.428], [-5.664, 8.737, 18.449], [-3.914, 11.515, 19.676], [-1.229, 3.949, 19.637], [-2.661, 7.7, 19.597], [0.859, 2.551, 20.651], [-0.5, 6.371, 20.618], [-5.826, 4.43, 20.562], [-1.825, 1.623, 20.856], [-3.164, 5.398, 20.814], [-4.502, 9.164, 20.832], [1.447, 4.907, 21.837], [0.106, 8.694, 21.84], [-5.243, 6.764, 21.851], [-0.353, 2.108, 23.029], [-1.727, 5.912, 23.009], [-3.049, 9.69, 22.994], [2.891, 5.4, 24.055], [-2.446, 3.497, 24.043], [-3.797, 7.311, 24.066], [0.218, 4.464, 24.166], [-1.121, 8.258, 24.173], [-6.461, 6.328, 24.194], [0.905, 6.832, 25.222], [-4.362, 4.958, 25.236], [-5.811, 8.719, 25.291], [-3.864, 11.567, 26.41], [-1.14, 3.979, 26.404], [-2.519, 7.754, 26.411], [0.853, 2.587, 27.649], [-0.46, 6.35, 27.532], [-5.848, 4.479, 27.439], [-1.82, 1.643, 27.487], [-3.113, 5.397, 27.584], [-4.511, 9.176, 27.589]]}, "structure_relaxed_in_r2scan": {"lattice_angstrom": [[4.014, 5.676, 0.0], [-8.028, 5.676, 0.0], [2.606, -1.787, 43.103]], "species": ["Sb", "Sb", "Sb", "Sb", "Sb", "Sb", "Rh", "Rh", "Rh", "Rh", "Rh", "Al", "Al", "Al", "Al", "Al", "As", "As", "Al", "As", "Al", "Al", "As", "Al", "As", "As", "Al", "As", "Al", "As", "Al", "As", "Al", "As", "Al", "As", "Al", "As", "Al", "As", "Al", "As", "Al", "As", "Al", "As", "Al", "As", "Al", "As", "Al", "As", "Al", "As", "Al", "As", "Al", "As", "Al", "As", "Al", "As", "Al", "As", "Al", "As", "Al", "As", "As", "As", "As", "Al", "Al", "Al", "Al", "Al", "Al", "As", "As", "As", "As", "As", "Al", "As", "Al", "Al", "Al", "Al", "Rh", "Rh", "Rh", "Rh", "Rh", "Rh", "Sb", "Sb", "Sb", "Sb", "Sb", "Sb", "Rh", "Rh", "Rh", "Rh", "Rh", "Rh", "Sb", "Sb", "Sb", "Sb", "Sb", "Sb", "Rh", "Rh", "Rh", "Rh", "Rh", "Rh", "Sb", "Sb", "Sb", "Sb", "Sb", "Sb", "Rh", "Rh", "Rh", "Rh", "Rh", "Rh", "Sb", "Sb", "Sb", "Sb", "Sb", "Sb", "Rh", "Rh", "Rh", "Rh", "Rh", "Rh"], "cartesian_positions_angstrom": [[0.217, 2.848, -14.568], [-2.451, 10.514, -14.515], [-1.066, 6.716, -14.393], [2.397, 5.885, -13.38], [-4.193, 7.573, -13.253], [-3.428, 4.04, -13.24], [0.078, 4.496, -12.596], [-3.836, 9.987, -12.325], [0.382, 7.275, -12.254], [-2.303, 6.11, -12.095], [-5.311, 5.468, -12.078], [-1.378, 2.789, -11.803], [1.988, 3.46, -11.587], [-1.778, 8.697, -11.546], [-0.108, 5.527, -10.322], [-4.046, 11.2, -10.236], [-6.165, 7.131, -10.113], [1.943, 7.04, -9.963], [-4.052, 5.741, -10.02], [-2.006, 7.008, -9.697], [-6.023, 8.5, -8.021], [-2.008, 2.857, -8.009], [0.008, 4.266, -8.103], [-2.035, 8.626, -7.91], [-4.048, 9.974, -8.053], [-4.016, 4.275, -8.037], [-4.014, 5.676, -6.021], [-2.007, 7.095, -6.021], [-8.028, 5.676, -6.021], [-6.021, 7.095, -6.021], [0.0, 5.676, -6.021], [-2.007, 1.419, -6.021], [-2.007, 8.514, -4.014], [-4.014, 4.257, -4.014], [-6.021, 8.514, -4.014], [-4.014, 9.934, -4.014], [-2.007, 2.838, -4.014], [0.0, 4.257, -4.014], [-4.014, 5.676, -2.007], [-2.007, 7.095, -2.007], [0.0, 0.0, -2.007], [-6.021, 7.095, -2.007], [0.0, 5.676, -2.007], [-2.007, 1.419, -2.007], [-2.007, 8.514, 0.0], [-4.014, 4.257, 0.0], [-6.021, 8.514, 0.0], [-4.014, 9.934, 0.0], [-2.007, 2.838, 0.0], [0.0, 4.257, 0.0], [-4.014, 5.676, 2.007], [-2.007, 7.095, 2.007], [-8.028, 5.676, 2.007], [-6.021, 7.095, 2.007], [0.0, 5.676, 2.007], [-2.007, 1.419, 2.007], [-2.007, 8.514, 4.014], [-4.014, 4.257, 4.014], [2.007, 2.838, 4.014], [-4.014, 9.934, 4.014], [-2.007, 2.838, 4.014], [0.0, 4.257, 4.014], [-4.014, 5.676, 6.021], [-2.007, 7.095, 6.021], [-8.028, 5.676, 6.021], [-6.021, 7.095, 6.021], [0.0, 5.676, 6.021], [-2.007, 1.419, 6.021], [-0.02, 4.17, 7.938], [-4.002, 9.966, 8.045], [-4.049, 4.25, 8.028], [-5.985, 8.518, 8.022], [-2.064, 2.834, 8.026], [-2.032, 8.484, 8.103], [-0.074, 5.644, 9.832], [-4.025, 11.46, 10.009], [-3.97, 5.653, 10.037], [1.927, 7.068, 10.009], [-5.959, 7.124, 10.051], [-2.01, 7.111, 10.178], [-3.533, 9.893, 11.854], [0.211, 4.452, 11.931], [-5.813, 8.626, 11.994], [-3.883, 4.29, 12.126], [1.064, 7.496, 12.292], [-2.134, 7.549, 12.798], [-0.02, 0.357, 13.416], [-1.574, 3.919, 13.512], [-1.77, 9.934, 13.686], [-0.336, 6.119, 13.868], [0.745, 2.69, 13.951], [-4.379, 8.908, 14.05], [-3.217, 5.694, 14.068], [-1.822, 1.662, 14.482], [-5.47, 6.696, 14.956], [1.674, 4.829, 15.12], [-0.06, 8.561, 15.153], [-3.024, 9.702, 16.2], [-1.6, 5.906, 16.233], [-0.172, 2.231, 16.412], [2.924, 5.527, 17.264], [-2.43, 3.462, 17.229], [-3.787, 7.27, 16.97], [0.27, 4.48, 17.667], [-1.146, 8.32, 17.575], [-6.4, 6.276, 17.499], [0.994, 6.9, 18.517], [-4.233, 5.02, 18.412], [-5.611, 8.743, 18.43], [-3.95, 11.515, 19.656], [-1.297, 3.909, 19.671], [-2.63, 7.703, 19.596], [0.86, 2.565, 20.619], [-0.477, 6.315, 20.604], [-5.821, 4.454, 20.456], [-1.826, 1.609, 20.941], [-3.173, 5.434, 20.834], [-4.482, 9.14, 20.838], [1.458, 4.884, 21.842], [0.058, 8.688, 21.83], [-5.302, 6.738, 21.834], [-0.27, 2.125, 23.032], [-1.674, 5.916, 23.007], [-3.051, 9.705, 22.967], [2.899, 5.46, 24.006], [-2.413, 3.459, 24.004], [-3.773, 7.293, 23.96], [0.256, 4.475, 24.2], [-1.132, 8.31, 24.212], [-6.426, 6.287, 24.239], [0.896, 6.846, 25.224], [-4.261, 4.982, 25.207], [-5.732, 8.725, 25.259], [-3.933, 11.538, 26.393], [-1.183, 3.967, 26.379], [-2.542, 7.731, 26.397], [0.84, 2.599, 27.524], [-0.461, 6.292, 27.514], [-5.852, 4.494, 27.283], [-1.85, 1.656, 27.507], [-3.128, 5.39, 27.613], [-4.511, 9.154, 27.609]]}}], "notes_on_the_results": {"notes": ["the search could add or remove atoms at the chemical potentials given, as if from a reservoir, and the interface energy includes what that gained; had the two crystals been their only source, with pure elements left over, the same cells would give 1.09 J/m², or less if those elements reacted in turn"]}, "run_times": ["structure search with the learned potential PET-MAD, 3 runs (80 to 142 atoms): 492 to 628 s each on 16 vCPUs (AMD EPYC).", "r²SCAN relaxation in our DFT code, 2 runs (80 to 142 atoms): 40 to 188 s each on 16 vCPUs (AMD EPYC).", "r²SCAN single point in our DFT code (80 atoms): 154 s on 16 vCPUs (AMD EPYC).", "r²SCAN single point in our DFT code (142 atoms): 242 s on 16 vCPUs (AMD EPYC)."]}